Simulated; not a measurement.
{"subject": "Diffusion of Sn along the coincidence interface of Ir(111) with Ta-terminated WC-type TaN(0001)", "series": ["Solutes and the host's own atoms diffusing along the coincidence interface of Ir(111) with Ta-terminated WC-type TaN(0001), in which the moving element changes", "Diffusion of Sn along interfaces of Ir (fcc), in which the liner or cap changes"], "method": "Plane-wave PAW r²SCAN, at a cutoff of 570 eV, with no spin–orbit coupling, zero-point energy, tunnelling or entropy. The periodic cell has 187 sites and one defect, 10.9 Å from its images. Its size is fixed, as are the atoms at its second interface, 13.4 Å away through the Ir and 10.9 Å on the other side. The perfect crystal's cell has 108 sites, and meshes that are about as dense. A learned potential proposed the defect's forms and the hops between them, some of several atoms at once, from 4.5 Å into the Ir, where heights are negative, to 1.0 Å beyond the interface. The guest wasn't tried on the sites of the TaN or inside that, where it may lie lower. An optimiser of ours then relaxed on r²SCAN's forces the forms that might be lowest, and the forms and saddles of the lowest routes, aiming at 0.03 eV/Å, on 4 k-points and with a Gaussian smearing of 0.25 eV. Those runs had no spin. It passed by those of the host's hops that the potential, corrected by the case's DFT results, put about 0.3 eV or more under their route's top. Hops in which atoms pass from site to site in a ring round the cell were left out. Each relaxed hop was traced from end to end, in steps that move no atom by more than about 1 Å, so a short one may have no points but its ends and its top. No frequencies were calculated. Each energy is a single point on 25 k-points, with a search for lower electronic states, extrapolated from a smearing of 0.15 eV. There the program solves a few k-points and interpolates to the rest, and the search's trials take a coarser mesh. The other methods are such single points on r²SCAN's deciding structures, on 25 k-points, scaled to their own volume of Ir: PBEsol (480 eV, lengths × 0.9959) and RPBE (480 eV, lengths × 1.011). Lengths, charges and moments are r²SCAN's. A route is a chain of hops that carries Sn on without end, at least partly along the named direction, and its migration barrier is its highest point over that defect's lowest form. A guest and its vacancy or extra atom travel together, within about half the cell's width, so routes on which they part are left out. Each activation energy counts from the lowest state in its own cell, so where the interface binds the mover it can have a higher one than the crystal and still carry more. An activation energy adds the cost of forming that defect from the lowest state of Sn in the same cell, with the host's atoms taken from or given to the perfect crystal.", "known_errors": "In random cases without a gap, a second search, twice as hard and on another potential, changed the easiest direction's value by 0.03 eV on average (2% of the mean value), and by over 0.1 eV in 4 of 32, and the other direction's by 0.02 eV on average (1% of the mean value), and by over 0.1 eV in 3 of 32. In tests, mostly of metals' grain boundaries, a new search in a cell of about twice the area changed the easiest direction's value by 0.15 eV on average (8% of the mean value), and by over 0.1 eV in 7 of 12, and the other direction's by 0.13 eV on average (6% of the mean value), and by over 0.1 eV in 3 of 11. One ordered boundary or interface at 0 K isn't a real one, which is more disordered and has many routes.", "lab_check": "This sort missed its lab check, of activation energies along wires' interfaces. Differences between liners or caps were off by 0.39 eV, or 128% of their measured size. Real liners and caps are often amorphous, and ours are crystals.", "clean_interface": {"method": "r²SCAN", "surface_cells_of_wire_and_partner": [16, 13], "angle_between_their_shortest_lattice_vectors_deg": 13.9, "wire_strain_percent": 0, "partner_principal_strains_percent": [2.7, 2.7], "wire_thickness_A": 13.4, "partner_thickness_A": 10.9, "wire_atoms_in_a_full_layer": 16, "wire_atoms_added_at_the_interface": 0, "wires_outer_layers": [{"atoms": 16, "spacing_from_the_partners_first_layer_A": 2.27}], "pairs_across_the_interface": {"Ir-N": {"shortest_A": 3.61}, "Ir-Ta": {"shortest_A": 2.5, "within_3.73_A": {"pairs_per_nm2": 52.7, "mean_A": 3.01}}}, "work_of_separation_J_m2": 6.1, "work_of_parting_one_layer_within_the_wire_J_m2": 3.76, "found_by": "learned potentials' searches over translations and the number of the wire's atoms, with the lowest forms relaxed in r²SCAN. The orientation and termination were chosen, and the interface was kept sharp."}, "in_the_perfect_crystal": [{"defect": "Sn on a site", "searched": {"PET-MAD": {"starts": 5, "forms": 1}, "r²SCAN": {"forms": 1}}, "forms": [{"form": "A", "Sn": {"neighbours_A": {"Ir": [2.76, 2.76, 2.76, 2.76, 2.76, 2.76, 2.76, 2.76, 2.76, 2.76, 2.76, 2.76]}, "next_atom_beyond_those_A": 3.84, "Voronoi_volume_A3": 14.9, "from_the_nearest_Ir_site_A": 0.0, "Bader_charge_e": 1.2}, "over_the_lowest_form_eV": {"r²SCAN": 0.0}}], "lowest_form_over_the_lowest_state_of_Sn_here_eV": {"r²SCAN": 0.0, "PBEsol": 0.0, "RPBE": 0.0}}, {"defect": "Sn in place of Ir, with one Ir vacancy", "searched": {"PET-MAD": {"starts": 20, "forms": 4, "paths": 8}, "r²SCAN": {"forms": 2, "paths": 2}}, "forms": [{"form": "A", "Sn": {"neighbours_A": {"Ir": [2.68, 2.68, 2.68, 2.68, 2.76, 2.76, 2.85, 2.85, 2.85, 2.85, 2.92]}, "next_atom_beyond_those_A": 3.67, "Voronoi_volume_A3": 16.5, "from_the_nearest_Ir_site_A": 0.2, "Bader_charge_e": 1.15}, "emptiest_Ir_site_before_it_was_emptied": {"neighbours_A": {"Ir": [2.72, 2.72, 2.72, 2.72, 2.72, 2.72, 2.72, 2.72, 2.72, 2.72, 2.72, 2.72]}, "next_atom_beyond_those_A": 3.84, "Voronoi_volume_A3": 14.2}, "nearest_atom_to_that_site_now_A": 2.52, "Sn_to_that_A": 2.52, "over_the_lowest_form_eV": {"r²SCAN": 0.0}}, {"form": "B", "Sn": {"neighbours_A": {"Ir": [2.75, 2.76, 2.76, 2.76, 2.76, 2.77, 2.77, 2.77, 2.77, 2.77, 2.78, 2.78]}, "next_atom_beyond_those_A": 3.83, "Voronoi_volume_A3": 15.0, "from_the_nearest_Ir_site_A": 0.01, "Bader_charge_e": 1.18}, "emptiest_Ir_site_before_it_was_emptied": {"neighbours_A": {"Ir": [2.72, 2.72, 2.72, 2.72, 2.72, 2.72, 2.72, 2.72, 2.72, 2.72, 2.72, 2.72]}, "next_atom_beyond_those_A": 3.84, "Voronoi_volume_A3": 14.2}, "nearest_atom_to_that_site_now_A": 2.64, "Sn_to_that_A": 4.7, "over_the_lowest_form_eV": {"r²SCAN": 0.46}}], "lowest_form_over_the_lowest_state_of_Sn_here_eV": {"r²SCAN": 1.21, "PBEsol": 1.41, "RPBE": 1.12}, "main_hops": [{"hop": 1, "between_forms": ["A", "A"], "atoms_that_move_A": [["Sn", 2.32]], "Sn_at_the_top": {"neighbours_A": {"Ir": [2.5, 2.51, 2.51, 2.51]}, "next_atom_beyond_those_A": 3.02, "Voronoi_volume_A3": 18.4, "Bader_charge_e": 1.15}, "top_over_its_two_ends_eV": {"r²SCAN": [0.81, 0.81]}, "top_over_the_lowest_form_eV": {"r²SCAN": 0.81}}, {"hop": 2, "between_forms": ["A", "B"], "atoms_that_move_A": [["Ir", 2.61]], "Ir_at_the_top": {"neighbours_A": {"Ir": [2.48, 2.49, 2.49, 2.5, 2.87, 2.91, 2.94, 2.95]}, "next_atom_beyond_those_A": 3.42, "Voronoi_volume_A3": 17.7, "Bader_charge_e": 0.06}, "top_over_its_two_ends_eV": {"r²SCAN": [2.67, 2.21]}, "top_over_the_lowest_form_eV": {"r²SCAN": 2.67}}], "lowest_route_in_any_direction": {"hops_in_a_repeat": 7, "repeat_A": 2.72, "highest_hop": 2, "migration_barrier_eV": {"r²SCAN": 2.67, "PBEsol": 2.8, "RPBE": 2.5}}}, {"defect": "Sn as an interstitial, or on a site beside an interstitial Ir atom", "not_calculated": "The learned potential put this defect's forms, and any routes that it found, over 1 eV above another's."}], "at_the_interface": [{"defect": "Sn on a site", "searched": {"PET-MAD": {"starts": 28, "forms": 12}, "r²SCAN": {"forms": 3}}, "forms": [{"form": "A", "Sn": {"height_A": -3.27, "neighbours_A": {"Ir": [2.74, 2.76, 2.77, 2.77, 2.77, 2.78, 2.82, 2.83, 2.84, 2.85, 2.85, 2.86]}, "next_atom_beyond_those_A": 3.74, "Voronoi_volume_A3": 15.6, "from_the_nearest_Ir_site_A": 0.1, "Bader_charge_e": 1.08}, "over_the_lowest_form_eV": {"r²SCAN": 0.0}}, {"form": "B", "Sn": {"height_A": -3.34, "neighbours_A": {"Ir": [2.71, 2.74, 2.76, 2.76, 2.77, 2.77, 2.78, 2.81, 2.82, 2.84, 2.84, 2.91]}, "next_atom_beyond_those_A": 3.72, "Voronoi_volume_A3": 15.4, "from_the_nearest_Ir_site_A": 0.09, "Bader_charge_e": 1.1}, "over_the_lowest_form_eV": {"r²SCAN": 0.05}}], "lowest_form_over_the_lowest_state_of_Sn_here_eV": {"r²SCAN": 0.0, "PBEsol": 0.0, "RPBE": 0.0}}, {"defect": "Sn in place of Ir, with one Ir vacancy", "searched": {"PET-MAD": {"starts": 292, "forms": 276, "paths": 857}, "r²SCAN": {"forms": 36, "paths": 22, "further_tops_looked_at": 7}}, "forms": [{"form": "A", "Sn": {"height_A": -3.17, "neighbours_A": {"Ir": [2.64, 2.7, 2.7, 2.73, 2.81, 2.84, 2.84, 2.85, 2.89, 2.92, 2.95]}, "next_atom_beyond_those_A": 3.61, "Voronoi_volume_A3": 16.9, "from_the_nearest_Ir_site_A": 0.25, "Bader_charge_e": 1.08}, "emptiest_Ir_site_before_it_was_emptied": {"height_A": -1.29, "neighbours_A": {"Ta": [2.5], "Ir": [2.66, 2.66, 2.66, 2.69, 2.69, 2.7, 2.71, 2.74, 2.76]}, "next_atom_beyond_those_A": 3.48, "Voronoi_volume_A3": 14.7}, "nearest_atom_to_that_site_now_A": 2.31, "Sn_to_that_A": 2.43, "over_the_lowest_form_eV": {"r²SCAN": 0.0}}, {"form": "B", "Sn": {"height_A": -3.3, "neighbours_A": {"Ir": [2.71, 2.71, 2.72, 2.74, 2.81, 2.82, 2.86, 2.88, 2.88, 2.88, 2.9]}, "next_atom_beyond_those_A": 3.78, "Voronoi_volume_A3": 17.0, "from_the_nearest_Ir_site_A": 0.12, "Bader_charge_e": 1.04}, "emptiest_Ir_site_before_it_was_emptied": {"height_A": -3.41, "neighbours_A": {"Ir": [2.66, 2.69, 2.7, 2.7, 2.7, 2.7, 2.72, 2.73, 2.75, 2.76, 2.76, 2.82]}, "next_atom_beyond_those_A": 3.78, "Voronoi_volume_A3": 14.3}, "nearest_atom_to_that_site_now_A": 2.41, "Sn_to_that_A": 2.62, "over_the_lowest_form_eV": {"r²SCAN": 0.44}}, {"form": "C", "Sn": {"height_A": -3.33, "neighbours_A": {"Ir": [2.69, 2.7, 2.71, 2.74, 2.8, 2.81, 2.82, 2.86, 2.86, 2.92, 2.99]}, "next_atom_beyond_those_A": 3.64, "Voronoi_volume_A3": 17.0, "from_the_nearest_Ir_site_A": 0.21, "Bader_charge_e": 1.06}, "emptiest_Ir_site_before_it_was_emptied": {"height_A": -3.42, "neighbours_A": {"Ir": [2.68, 2.69, 2.7, 2.7, 2.71, 2.71, 2.72, 2.72, 2.72, 2.76, 2.81, 2.88]}, "next_atom_beyond_those_A": 3.8, "Voronoi_volume_A3": 14.4}, "nearest_atom_to_that_site_now_A": 2.5, "Sn_to_that_A": 2.5, "over_the_lowest_form_eV": {"r²SCAN": 0.44}}, {"form": "D", "Sn": {"height_A": -3.33, "neighbours_A": {"Ir": [2.68, 2.7, 2.71, 2.73, 2.77, 2.82, 2.83, 2.84, 2.88, 2.95, 3.04]}, "next_atom_beyond_those_A": 3.73, "Voronoi_volume_A3": 17.2, "from_the_nearest_Ir_site_A": 0.22, "Bader_charge_e": 1.04}, "emptiest_Ir_site_before_it_was_emptied": {"height_A": -3.37, "neighbours_A": {"Ir": [2.68, 2.7, 2.72, 2.72, 2.72, 2.72, 2.73, 2.73, 2.75, 2.77, 2.79, 2.86]}, "next_atom_beyond_those_A": 3.81, "Voronoi_volume_A3": 14.6}, "nearest_atom_to_that_site_now_A": 2.52, "Sn_to_that_A": 2.52, "over_the_lowest_form_eV": {"r²SCAN": 0.77}}, {"form": "E", "Sn": {"height_A": -3.3, "neighbours_A": {"Ir": [2.74, 2.74, 2.76, 2.76, 2.77, 2.78, 2.8, 2.81, 2.83, 2.83, 2.85, 2.87]}, "next_atom_beyond_those_A": 3.66, "Voronoi_volume_A3": 15.4, "from_the_nearest_Ir_site_A": 0.1, "Bader_charge_e": 1.09}, "emptiest_Ir_site_before_it_was_emptied": {"height_A": -1.1, "neighbours_A": {"Ir": [2.63, 2.69, 2.69, 2.73, 2.76, 2.77, 2.78, 2.81, 2.9], "Ta": [2.71, 2.72, 3.11]}, "next_atom_beyond_those_A": 3.87, "Voronoi_volume_A3": 14.9}, "nearest_atom_to_that_site_now_A": 2.36, "Sn_to_that_A": 3.84, "over_the_lowest_form_eV": {"r²SCAN": 1.32}}], "lowest_form_over_the_lowest_state_of_Sn_here_eV": {"r²SCAN": 0.8, "PBEsol": 0.93, "RPBE": 0.77}, "main_hops": [{"hop": 1, "between_forms": ["B", "D"], "atoms_that_move_A": [["Sn", 2.41]], "Sn_at_the_top": {"height_A": -3.31, "neighbours_A": {"Ir": [2.52, 2.53, 2.54, 2.56]}, "next_atom_beyond_those_A": 3.09, "Voronoi_volume_A3": 19.1, "Bader_charge_e": 1.05}, "top_over_its_two_ends_eV": {"r²SCAN": [1.0, 0.67]}, "top_over_the_lowest_form_eV": {"r²SCAN": 1.43}}, {"hop": 2, "between_forms": ["one that isn't listed", "one that isn't listed"], "atoms_that_move_A": [["Ir", 3.0], ["Ir", 0.86]], "Ir_at_the_top": {"height_A": -2.23, "neighbours_A": {"Ir": [2.51, 2.53, 2.64, 2.65, 2.86, 2.9, 2.91], "Sn": [2.51]}, "next_atom_beyond_those_A": 3.22, "Voronoi_volume_A3": 17.4, "Bader_charge_e": -0.22}, "top_over_the_lowest_form_eV": {"r²SCAN": 2.45}}, {"hop": 3, "between_forms": ["one that isn't listed", "one that isn't listed"], "atoms_that_move_A": [["Ir", 2.6]], "Ir_at_the_top": {"height_A": -2.41, "neighbours_A": {"Ir": [2.47, 2.5, 2.56, 2.56, 2.7, 2.74, 2.85, 3.0]}, "next_atom_beyond_those_A": 3.36, "Voronoi_volume_A3": 16.8, "Bader_charge_e": -0.02}, "top_over_the_lowest_form_eV": {"r²SCAN": 2.49}}, {"hop": 4, "between_forms": ["one that isn't listed", "one that isn't listed"], "atoms_that_move_A": [["Ir", 2.77]], "Ir_at_the_top": {"height_A": -2.35, "neighbours_A": {"Ir": [2.51, 2.54, 2.56, 2.64, 2.73, 2.81, 2.85, 2.87]}, "next_atom_beyond_those_A": 3.3, "Voronoi_volume_A3": 17.4, "Bader_charge_e": -0.02}, "top_over_the_lowest_form_eV": {"r²SCAN": 2.51}}, {"hop": 5, "between_forms": ["E", "C"], "atoms_that_move_A": [["Ir", 2.84]], "Ir_at_the_top": {"height_A": -2.34, "neighbours_A": {"Ir": [2.52, 2.55, 2.58, 2.62, 2.68, 2.72, 2.89], "Sn": [2.95]}, "next_atom_beyond_those_A": 3.39, "Voronoi_volume_A3": 17.4, "Bader_charge_e": -0.07}, "top_over_its_two_ends_eV": {"r²SCAN": [1.22, 2.1]}, "top_over_the_lowest_form_eV": {"r²SCAN": 2.54}}], "lowest_route_along_[-101]": {"hops_in_a_repeat": 38, "repeat_A": {"[-101]": 5.44, "[1-21]": 9.42}, "highest_hop": 5, "migration_barrier_eV": {"r²SCAN": 2.54, "PBEsol": 2.77, "RPBE": 2.37}}, "lowest_route_along_[1-21]": {"hops_in_a_repeat": 38, "repeat_A": {"[-101]": 5.44, "[1-21]": 9.42}, "highest_hop": 5, "migration_barrier_eV": {"r²SCAN": 2.54, "PBEsol": 2.77, "RPBE": 2.37}}}, {"defect": "Sn as an interstitial, or on a site beside an interstitial Ir atom", "not_calculated": "The learned potential put this defect's forms, and any routes that it found, over 1 eV above another's."}], "result": {"in the perfect crystal": {"carried_in_r²SCAN_by": "Sn in place of Ir, with one Ir vacancy", "activation_energy_eV": {"r²SCAN": 3.88, "PBEsol": 4.21, "RPBE": 3.62}}, "along [-101]": {"carried_in_r²SCAN_by": "Sn in place of Ir, with one Ir vacancy", "activation_energy_eV": {"r²SCAN": 3.34, "PBEsol": 3.7, "RPBE": 3.14}}, "along [1-21]": {"carried_in_r²SCAN_by": "Sn in place of Ir, with one Ir vacancy", "activation_energy_eV": {"r²SCAN": 3.34, "PBEsol": 3.7, "RPBE": 3.14}}, "segregation_energy_eV_negative_if_bound": {"r²SCAN": -0.41, "PBEsol": -0.43, "RPBE": -0.42}, "easiest_top_over_the_lowest_state_in_the_perfect_crystal_eV": {"r²SCAN": 2.93, "PBEsol": 3.27, "RPBE": 2.72}, "easiest_direction_less_the_perfect_crystal_eV": {"r²SCAN": -0.54, "PBEsol": -0.51, "RPBE": -0.48}, "agreement": "The methods agree on the sign. In r²SCAN, PBEsol and RPBE the activation energy is lower along the interface. They span 0.06 eV, or 11% of the largest.", "with_the_segregation_energy_counted": {"about": "That difference plus the segregation energy is the change in the activation energy of the flux of Sn, while it's dilute and in equilibrium with the perfect crystal. A strongly bound one soon fills its sites, and then gains less.", "easiest_direction_less_the_perfect_crystal_eV": {"r²SCAN": -0.95, "PBEsol": -0.94, "RPBE": -0.9}, "agreement": "The methods agree on the sign. In r²SCAN, PBEsol and RPBE that flux has a lower activation energy along the interface. They span 0.05 eV, or 5% of the largest."}, "log10_rates": {"about": "The common logarithm of (kT/h) exp(−E/kT), per second, with that activation energy as E. The prefactor is assumed, and entropies and correlation are left out, so it may be off by a few powers of ten.", "at_100_C": {"easiest direction": {"r²SCAN": -32.2, "PBEsol": -37.1, "RPBE": -29.5, "spread": 7.6}, "perfect crystal": {"r²SCAN": -39.5, "PBEsol": -44.0, "RPBE": -36.0, "spread": 8.0}}, "at_400_C": {"easiest direction": {"r²SCAN": -11.9, "PBEsol": -14.6, "RPBE": -10.4, "spread": 4.2}, "perfect crystal": {"r²SCAN": -15.9, "PBEsol": -18.4, "RPBE": -14.0, "spread": 4.4}}}}, "structures": {"of": "Sn in place of Ir, with one Ir vacancy, at the interface, relaxed in r²SCAN", "cell_A": [[10.8748, 0.0, 0.0], [-5.4374, 9.4178, 0.0], [-5.4374, 3.1393, 24.319]], "interface_at_z_A": 12.16, "symbols": "N N N N N N N N N N N N N Ta Ta Ta Ta Ta Ta Ta Ta Ta Ta Ta Ta Ta Ir Ir Ir Ir Ir Ir Ir Ir Ir Ir Ir Ir Ir Ir Ir Ir Ta Ta Ta Ta Ta Ta Ta Ta Ta Ta Ta Ta Ta N N N N N N N N N N N N N Ta Ta Ta Ta Ta Ta Ta Ta Ta Ta Ta Ta Ta N N N N N N N N N N N N N Ta Ta Ta Ta Ta Ta Ta Ta Ta Ta Ta Ta Ta Ir Ir Ir Ir Ir Ir Ir Ir Ir Ir Ir Ir Ir Ir Ir Ir Ir Ir Ir Ir Ir Ir Ir Ir Ir Ir Ir Ir Ir Ir Ir Ir Ir Ir Ir Ir Ir Ir Ir Ir Ir Ir Ir Ir Ir Ir Ir Ir Ir Ir Ir Ir Ir Ir Ir Ir Ir Ir Ir Ir Ir Ir Ir Ir Ir Ir Ir Ir Ir Ir Ir Ir Ir Ir Ir Ir Ir Ir Sn", "lowest_form_A": [[-4.27, 4.31, 20.46], [-6.35, 6.48, 20.42], [3.69, 3.58, 20.42], [2.5, 8.65, 20.42], [1.63, 5.77, 20.4], [0.8, 2.9, 20.42], [0.4, 10.81, 20.46], [-0.44, 7.93, 20.42], [-1.3, 5.08, 20.42], [-7.56, 11.61, 20.46], [-2.55, 10.1, 20.45], [-3.4, 7.22, 20.45], [-5.48, 9.41, 20.45], [-2.58, 3.98, 21.91], [-4.75, 5.97, 21.91], [5.28, 3.02, 21.91], [-6.69, 8.13, 21.9], [3.24, 5.23, 21.88], [-3.04, 11.8, 21.9], [-8.69, 10.31, 21.91], [1.29, 7.44, 21.88], [0.36, 4.65, 21.88], [-5.88, 11.2, 21.91], [-0.79, 9.56, 21.91], [-1.69, 6.8, 21.9], [-3.81, 8.91, 21.89], [-5.08, 3.49, 24.31], [-6.48, 5.9, 24.12], [-8.05, 8.19, 24.1], [-9.35, 10.52, 24.31], [-2.43, 3.3, 24.31], [-3.69, 5.77, 24.18], [-5.12, 8.14, 24.12], [-6.58, 10.38, 24.18], [0.36, 3.32, 24.12], [-1.06, 5.6, 24.1], [-2.48, 8.16, 24.12], [-3.82, 10.44, 24.12], [3.12, 3.53, 24.1], [1.63, 5.77, 24.04], [0.14, 8.1, 24.12], [-1.15, 10.58, 24.18], [-2.63, 3.97, 13.29], [-4.76, 6.0, 13.29], [5.23, 3.04, 13.3], [4.18, 8.2, 13.31], [3.23, 5.24, 13.33], [2.35, 2.38, 13.3], [2.09, 10.38, 13.12], [1.31, 7.46, 13.34], [0.33, 4.65, 13.33], [-0.52, 1.8, 13.27], [-0.85, 9.57, 13.32], [-1.7, 6.81, 13.29], [-3.82, 8.91, 13.29], [-4.3, 4.33, 14.74], [4.51, 6.5, 14.78], [3.66, 3.59, 14.79], [2.48, 8.71, 14.74], [1.61, 5.78, 14.8], [0.76, 2.91, 14.77], [0.34, 10.83, 14.73], [-0.46, 7.93, 14.78], [-1.33, 5.08, 14.77], [-2.18, 2.18, 14.69], [-2.58, 10.12, 14.75], [-3.42, 7.23, 14.74], [-5.5, 9.43, 14.74], [-2.59, 3.85, 16.15], [-4.68, 6.02, 16.16], [5.36, 3.11, 16.16], [-6.75, 8.21, 16.16], [3.28, 5.3, 16.18], [2.44, 2.39, 16.17], [2.03, 10.38, 16.11], [1.2, 7.48, 16.18], [0.34, 4.58, 16.18], [-5.92, 11.11, 16.15], [-0.89, 9.63, 16.17], [-1.74, 6.74, 16.16], [-3.83, 8.92, 16.16], [-4.25, 4.32, 17.6], [-6.33, 6.51, 17.6], [3.71, 3.59, 17.6], [2.46, 8.7, 17.59], [1.61, 5.78, 17.6], [0.77, 2.88, 17.6], [0.37, 10.84, 17.59], [-0.48, 7.95, 17.6], [-1.33, 5.06, 17.6], [-7.6, 11.58, 17.58], [-2.56, 10.12, 17.6], [-3.41, 7.22, 17.6], [-5.5, 9.41, 17.59], [-2.57, 3.85, 19.03], [-4.66, 6.01, 19.03], [5.38, 3.1, 19.04], [-6.74, 8.2, 19.03], [3.29, 5.28, 19.02], [-2.98, 11.8, 19.03], [-8.82, 10.37, 19.03], [1.21, 7.47, 19.02], [0.36, 4.57, 19.02], [-5.91, 11.1, 19.03], [-0.88, 9.63, 19.03], [-1.73, 6.74, 19.03], [-3.82, 8.91, 19.03], [-3.79, 8.9, 2.2], [0.3, 1.89, 2.15], [-1.1, 4.21, 2.11], [-2.49, 6.53, 2.13], [-1.04, 8.86, 2.14], [3.05, 1.79, 2.14], [1.67, 4.2, 2.1], [0.27, 6.53, 2.09], [1.67, 8.92, 2.1], [5.75, 1.82, 2.09], [4.36, 4.16, 2.1], [2.99, 6.56, 2.09], [4.38, 8.95, 2.13], [8.45, 1.87, 2.09], [7.05, 4.18, 2.1], [5.67, 6.53, 2.14], [-2.42, 8.1, 4.36], [1.66, 1.06, 4.36], [0.3, 3.43, 4.34], [-1.06, 5.76, 4.33], [0.32, 8.1, 4.33], [4.38, 1.04, 4.32], [3.02, 3.4, 4.34], [1.66, 5.75, 4.31], [3.01, 8.11, 4.32], [7.1, 1.04, 4.31], [5.72, 3.39, 4.32], [4.35, 5.75, 4.32], [-5.15, 8.1, 4.36], [-1.05, 1.07, 4.32], [-2.43, 3.42, 4.31], [-3.8, 5.75, 4.34], [-1.03, 7.33, 6.57], [-2.41, 9.69, 6.55], [1.66, 2.63, 6.56], [0.32, 4.98, 6.57], [1.66, 7.32, 6.58], [0.3, 9.69, 6.52], [4.37, 2.62, 6.54], [3.02, 4.97, 6.57], [4.37, 7.31, 6.56], [3.03, 9.66, 6.5], [7.1, 2.6, 6.52], [5.75, 4.96, 6.54], [-3.76, 7.32, 6.55], [-5.14, 9.68, 6.54], [-1.05, 2.61, 6.52], [-2.39, 4.97, 6.54], [0.28, 6.49, 8.81], [-1.11, 8.93, 8.8], [3.02, 1.84, 8.76], [1.68, 4.18, 8.8], [3.05, 6.51, 8.8], [5.72, 1.89, 8.75], [4.42, 4.21, 8.78], [5.79, 6.53, 8.78], [4.44, 8.86, 8.75], [8.49, 1.81, 8.69], [7.17, 4.16, 8.73], [-2.39, 6.56, 8.76], [-3.77, 8.89, 8.75], [0.3, 1.79, 8.76], [-1.03, 4.14, 8.77], [1.64, 5.74, 11.19], [0.11, 7.98, 11.19], [-1.03, 10.56, 11.04], [3.13, 3.48, 11.09], [4.42, 5.77, 11.05], [2.89, 8.1, 11.13], [5.84, 3.44, 10.92], [-3.65, 5.7, 11.03], [-5.15, 8.07, 11.09], [-6.59, 10.35, 10.97], [-2.39, 3.23, 10.92], [-1.03, 5.56, 11.1], [-2.45, 8.15, 11.05], [-3.8, 10.43, 11.06], [0.39, 3.31, 11.08], [1.61, 8.97, 8.99]], "top_of_the_easiest_route_A": [[-4.27, 4.31, 20.46], [-6.35, 6.48, 20.42], [3.69, 3.58, 20.42], [2.5, 8.65, 20.42], [1.63, 5.77, 20.4], [0.8, 2.9, 20.42], [0.4, 10.81, 20.46], [-0.44, 7.93, 20.42], [-1.3, 5.08, 20.42], [-7.56, 11.61, 20.46], [-2.55, 10.1, 20.45], [-3.4, 7.22, 20.45], [-5.48, 9.41, 20.45], [-2.58, 3.98, 21.91], [-4.75, 5.97, 21.91], [5.28, 3.02, 21.91], [-6.69, 8.13, 21.9], [3.24, 5.23, 21.88], [-3.04, 11.8, 21.9], [-8.69, 10.31, 21.91], [1.29, 7.44, 21.88], [0.36, 4.65, 21.88], [-5.88, 11.2, 21.91], [-0.79, 9.56, 21.91], [-1.69, 6.8, 21.9], [-3.81, 8.91, 21.89], [-5.08, 3.49, 24.31], [-6.48, 5.9, 24.12], [-8.05, 8.19, 24.1], [-9.35, 10.52, 24.31], [-2.43, 3.3, 24.31], [-3.69, 5.77, 24.18], [-5.12, 8.14, 24.12], [-6.58, 10.38, 24.18], [0.36, 3.32, 24.12], [-1.06, 5.6, 24.1], [-2.48, 8.16, 24.12], [-3.82, 10.44, 24.12], [3.12, 3.53, 24.1], [1.63, 5.77, 24.04], [0.14, 8.1, 24.12], [-1.15, 10.58, 24.18], [-2.59, 3.97, 13.26], [-4.73, 5.95, 13.3], [5.26, 3.04, 13.32], [4.17, 8.12, 13.3], [3.25, 5.24, 13.38], [2.36, 2.35, 13.25], [2.12, 10.29, 13.28], [1.28, 7.44, 13.34], [0.37, 4.62, 13.33], [-0.47, 1.75, 13.29], [-0.88, 9.55, 13.36], [-1.7, 6.77, 13.24], [-3.87, 8.88, 13.3], [-4.27, 4.3, 14.75], [4.52, 6.48, 14.79], [3.67, 3.56, 14.78], [2.48, 8.65, 14.78], [1.61, 5.76, 14.82], [0.78, 2.88, 14.78], [0.37, 10.8, 14.75], [-0.46, 7.91, 14.79], [-1.32, 5.07, 14.75], [-2.15, 2.17, 14.73], [-2.57, 10.09, 14.76], [-3.42, 7.22, 14.73], [-5.51, 9.4, 14.76], [-2.58, 3.84, 16.15], [-4.67, 6.0, 16.17], [5.38, 3.09, 16.17], [-6.75, 8.18, 16.17], [3.29, 5.27, 16.2], [2.45, 2.37, 16.16], [2.04, 10.36, 16.16], [1.2, 7.45, 16.18], [0.36, 4.56, 16.18], [-5.92, 11.09, 16.16], [-0.89, 9.62, 16.18], [-1.74, 6.73, 16.15], [-3.83, 8.9, 16.16], [-4.24, 4.31, 17.6], [-6.32, 6.49, 17.6], [3.71, 3.57, 17.6], [2.47, 8.67, 17.6], [1.62, 5.76, 17.61], [0.78, 2.87, 17.6], [0.38, 10.83, 17.61], [-0.48, 7.93, 17.6], [-1.32, 5.04, 17.59], [-7.58, 11.57, 17.6], [-2.56, 10.11, 17.6], [-3.41, 7.21, 17.6], [-5.49, 9.4, 17.6], [-2.57, 3.84, 19.04], [-4.66, 6.0, 19.04], [5.39, 3.1, 19.04], [-6.74, 8.19, 19.03], [3.29, 5.28, 19.03], [-2.98, 11.8, 19.03], [-8.82, 10.36, 19.04], [1.21, 7.46, 19.02], [0.36, 4.57, 19.02], [-5.9, 11.09, 19.03], [-0.88, 9.62, 19.04], [-1.73, 6.74, 19.03], [-3.81, 8.91, 19.04], [-3.8, 8.91, 2.19], [0.3, 1.91, 2.13], [-1.1, 4.23, 2.11], [-2.49, 6.56, 2.14], [-1.04, 8.88, 2.13], [3.04, 1.81, 2.12], [1.66, 4.21, 2.08], [0.27, 6.55, 2.09], [1.67, 8.94, 2.09], [5.74, 1.84, 2.08], [4.36, 4.18, 2.09], [2.99, 6.58, 2.09], [4.37, 8.97, 2.12], [8.44, 1.89, 2.09], [7.04, 4.2, 2.1], [5.66, 6.55, 2.13], [-2.42, 8.12, 4.34], [1.63, 1.1, 4.33], [0.3, 3.45, 4.32], [-1.06, 5.78, 4.31], [0.31, 8.13, 4.32], [4.37, 1.06, 4.32], [3.0, 3.42, 4.32], [1.65, 5.78, 4.3], [3.0, 8.13, 4.32], [7.1, 1.08, 4.29], [5.71, 3.43, 4.31], [4.34, 5.77, 4.33], [-5.16, 8.13, 4.35], [-1.08, 1.09, 4.31], [-2.43, 3.45, 4.31], [-3.81, 5.78, 4.33], [-1.04, 7.35, 6.52], [-2.45, 9.73, 6.5], [1.66, 2.65, 6.55], [0.32, 4.99, 6.56], [1.64, 7.34, 6.57], [0.28, 9.74, 6.5], [4.35, 2.66, 6.54], [3.02, 4.98, 6.59], [4.35, 7.33, 6.55], [2.99, 9.69, 6.5], [7.09, 2.66, 6.49], [5.74, 5.01, 6.53], [-3.77, 7.37, 6.55], [-5.15, 9.71, 6.52], [-1.06, 2.65, 6.5], [-2.39, 5.02, 6.51], [0.32, 6.52, 8.81], [2.44, 1.72, 9.82], [1.71, 4.14, 8.82], [3.0, 6.57, 8.81], [1.65, 8.92, 8.73], [5.74, 1.98, 8.7], [4.42, 4.26, 8.77], [5.78, 6.59, 8.8], [4.36, 8.9, 8.73], [8.42, 1.84, 8.66], [7.16, 4.28, 8.72], [-2.39, 6.6, 8.7], [-3.86, 8.93, 8.72], [0.19, 1.82, 8.7], [-1.04, 4.22, 8.71], [1.7, 5.8, 11.19], [0.05, 8.05, 11.16], [-0.88, 10.78, 11.21], [3.31, 3.69, 11.24], [4.44, 6.02, 11.17], [2.77, 8.19, 11.12], [1.63, 10.57, 10.83], [5.91, 3.65, 10.94], [-3.52, 5.93, 11.04], [-5.16, 8.24, 11.01], [-6.62, 10.4, 11.02], [-2.3, 3.32, 10.84], [-0.89, 5.46, 11.14], [-2.58, 8.61, 11.16], [0.58, 3.15, 11.12], [-1.12, 9.09, 8.83]]}, "run_times": ["search for forms and paths on the learned potential PET-MAD, 18 runs (107 to 187 atoms): 2 to 4,527 s each on 8 vCPUs (AMD EPYC, Intel Xeon).", "search for forms and paths on the learned potential PET-MAD, 2 runs (186 to 188 atoms): 6,804 to 10,497 s each on 16 vCPUs (AMD EPYC).", "force constants on the learned potential PET-MAD, from which DFT's optimiser starts, 20 runs (186 to 187 atoms): 71 to 320 s each on 8 vCPUs (AMD EPYC, Intel Xeon).", "r²SCAN relaxations of forms, paths and saddles in the DFT code, 23 runs (186 to 187 atoms): 20 to 182 s each on one H100.", "r²SCAN single point, with a search for lower electronic states, in the DFT code, 17 runs (107 to 187 atoms): 47 to 126 s each on one H100.", "PBEsol stresses of the perfect crystal, for its lattice, in the DFT code (1 atoms): 5 s on 16 vCPUs (AMD EPYC).", "PBEsol single point, with a search for lower electronic states, in the DFT code, 8 runs (107 to 187 atoms): 21 to 56 s each on one H100.", "RPBE stresses of the perfect crystal, for its lattice, in the DFT code (1 atoms): 5 s on 16 vCPUs (AMD EPYC).", "RPBE single point, with a search for lower electronic states, in the DFT code, 8 runs (107 to 187 atoms): 22 to 50 s each on one H100.", "r²SCAN single point, with a search for lower electronic states, in the DFT code, 2 runs (108 to 187 atoms): 49 to 92 s each on one H200.", "PBEsol single point, with a search for lower electronic states, in the DFT code, 2 runs (108 to 187 atoms): 20 to 44 s each on one H200.", "RPBE single point, with a search for lower electronic states, in the DFT code, 2 runs (108 to 187 atoms): 27 to 47 s each on one H200.", "r²SCAN relaxations of forms, paths and saddles in the DFT code, 5 runs (107 to 108 atoms): 376 to 874 s each on 8 vCPUs (AMD EPYC 9755)."]}